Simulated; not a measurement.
{"formula": "La2YInO", "space_group": "P4/mmm", "property": "plasma frequency and Fermi velocity", "method": {"name": "r²SCAN+rVV10", "program": "The DFT code and BoltzTraP2 26.3.1", "known_error": "In our tests on 28 metals, its plasma frequencies missed the measured ones by 13% in the median and were mostly too high, most of all in the magnets Fe and FeSn, at 1.7 and 2.6 times the measured."}, "notes": ["BoltzTraP2 interpolated the bands from 165 irreducible k-points. The sums over the Fermi surface are at 300 K, without spin–orbit coupling. The plasma frequency is Drude's, unscreened. All electrons are taken to have one mean free path λ, which isn't calculated. Correlations that make electrons heavier are left out."], "structure": {"cell": {"a": 5.081, "c": 4.764}, "sites": [["La", "2e", 0, 0.5, 0.5], ["Y", "1a", 0, 0, 0], ["In", "1c", 0.5, 0.5, 0], ["O", "1b", 0, 0, 0.5]], "relaxed_in": "r²SCAN+rVV10", "starting_structure": "a calculated one from the Alexandria database"}, "values": {"plasma_frequency_eV": 3.75, "rms_fermi_velocity_1e5_m_per_s": 4.61, "resistivity_times_mean_free_path_1e-16_ohm_m2": 16.6, "lowest_plasma_frequency_eV": 3.72, "highest_plasma_frequency_eV": 3.77, "resistivity_times_mean_free_path_along_best_axis_1e-16_ohm_m2": 16.4, "resistivity_times_mean_free_path_along_worst_axis_1e-16_ohm_m2": 16.7}, "ground_state": {"method": "r²SCAN+rVV10", "program": "dft", "energy_above_hull_meV_per_atom": 28, "magnetic_order": "none"}, "notes_on_the_results": {"notes": ["The plasma frequency is 3.77 eV in the ab plane and 3.72 along c, with a root mean square of 3.75. On their own k-mesh, these sums have 0.62 states per eV and atom at the Fermi level.", "The resistivity times λ is 16.7 × 10⁻¹⁶ Ω m² in the ab plane and 16.4 along c, with a harmonic mean of 16.6."]}, "run_times": {"this_property": ["r²SCAN+rVV10 single point with band energies, 2 runs (5 atoms, 360 k-points): 8 s (bands at 165 k-points) and 10 s (bands at 70 k-points) on 4 vCPUs (AMD EPYC).", "r²SCAN+rVV10 single point with band energies (5 atoms, 360 k-points, bands at 320 k-points): 7 s on 16 vCPUs (AMD EPYC).", "BoltzTraP2, band interpolation and Boltzmann transport, 2 runs (5 atoms, 5 bands): 4 s (70 irreducible k-points) and 4 s (165 irreducible k-points) on 4 vCPUs (AMD EPYC).", "Together these used 3.6 vCPU-minutes."]}}